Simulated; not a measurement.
{"formula": "Hg3SeS2", "space_group": "Cmc2_1", "property": "electric field gradients and quadrupole couplings", "method": {"name": "r²SCAN+rVV10", "program": "dft", "known_error": "These runs use's own PAW data, which differ from the ground state's."}, "notes": ["The gradients are for atoms at rest. Vzz is the tensor's principal value of largest size. A coupling is the size of eQVzz/h, for the isotope's tabulated quadrupole moment Q (Stone, IAEA, INDC(NDS)-0833, 2021). A site's number counts its element's sites in the structure's order.", "Spin–orbit coupling is left out, which can move the gradients at and beside Hg. In our tests it moved some heavy elements' by next to nothing, and Bi's in Bi₂Se₃ by over half."], "caution": "Some of these results are doubtful; see the notes after them.", "structure": {"cell": {"a": 12.68, "b": 7.314, "c": 6.909}, "sites": [["Hg", "4a", 0, 0.1765, 0], ["Hg", "8b", 0.1714, 0.338, 0.4805], ["Se", "4a", 0, 0.1703, 0.613], ["S", "8b", 0.1686, 0.3351, 0.1106]], "relaxed_in": "r²SCAN+rVV10", "starting_structure": "a calculated one from the Alexandria database"}, "values": {"sites": {"Hg1": {"Vzz_1e21_V_per_m2": 4.88, "asymmetry": 0.9, "Vzz_axis": "towards a neighbouring Se", "isotope": "201Hg", "quadrupole_coupling_size_MHz": 45.6, "highest_NQR_line_MHz": 25.7}, "Hg2": {"Vzz_1e21_V_per_m2": 3.03, "asymmetry": 0.11, "Vzz_axis": "towards a neighbouring Se", "isotope": "201Hg", "quadrupole_coupling_size_MHz": 28.4, "highest_NQR_line_MHz": 14.2}, "Se": {"Vzz_1e21_V_per_m2": -0.86, "asymmetry": 0.88}, "S": {"Vzz_1e21_V_per_m2": -0.36, "asymmetry": 0.96, "isotope": "33S", "quadrupole_coupling_size_MHz": 0.596, "highest_NQR_line_MHz": 0.34}}}, "ground_state": {"method": "r²SCAN+rVV10", "program": "dft", "energy_above_hull_meV_per_atom": 40, "magnetic_order": "none"}, "notes_on_the_results": {"notes": ["At Se and S, a coarser mesh of k-points may change the gradient by up to a quarter, or by 0.04 × 10²¹ V/m² where it is small.", "We haven't compared a gradient at Hg1 and Hg2 with measurement, so the known error doesn't cover it.", "Where the asymmetry is near 1, Vzz's sign and axis say little.", "The remaining notes are on the crystal's structure and ground state.", "The ground state's bands, in r²SCAN+rVV10, touch or overlap only slightly, and that functional can close a real gap."]}, "run_times": {"this_property": ["r²SCAN+rVV10 single point with electric field gradients (12 atoms, 640 k-points): 80 s on 4 vCPUs (Intel Xeon).", "r²SCAN+rVV10 single point with electric field gradients on a coarser k-mesh as a check (12 atoms, 300 k-points): 78 s on 4 vCPUs (Intel Xeon).", "Together these used 11 vCPU-minutes."]}}